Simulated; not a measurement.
{"formula": "Cu2ZnSiTe2Se2", "space_group": "Fmm2", "property": "surface energy and band edges", "of": {"face": "(0 1 0)", "termination": "half a plane of Cu2Te2, with ZnSiSe2 at 2.02 Å beneath it as cut"}, "method": {"name": "r²SCAN on a slab, with HSE06 for the band edges that are marked so", "program": "dft", "known_error": "In our tests on ten faces, ionisation energies were on average 0.4 eV off in HSE06 and 0.8 in r²SCAN, and up to 1.1 and 1.7 too low (MgO), and seven faces' affinities 0.3 and 0.4 eV off on average, and up to 0.9 and 1.2; the surface energy is untested."}, "notes": ["The cut leaves half of one plane on each side, and a face that ends in a whole plane can have very different values.", "The cut breaks 4.3 Cu–Se (2.41 Å), 4.3 Cu–Te (2.55 Å) and 4.3 Zn–Te (2.63 Å) bonds per nm², for the two new faces together.", "The slab is bare and stoichiometric. A learned potential (PET-OMat) chose its cut and starting positions, from which r²SCAN relaxed it, with its middle held. A reconstruction may have been missed.", "The values leave out spin–orbit coupling.", "The remaining notes are on the crystal's structure and ground state.", "r²SCAN puts Cu's and Ag's filled d levels too high, so such a compound's gap is typically 0.6 to 1.1 eV too narrow, and can close."], "caution": "Some of these results are doubtful; see the notes after them.", "structure": {"cell": {"a": 8.094, "b": 8.215, "c": 11.456}, "sites": [["Cu", "8b", 0.25, 0.25, 0], ["Zn", "4a", 0, 0, 0.2297], ["Si", "4a", 0, 0, 0.7298], ["Te", "8c", 0, 0.2421, 0.8653], ["Se", "8d", 0.2351, 0, 0.6103]], "relaxed_in": "r²SCAN", "starting_structure": "a calculated one from the Open Quantum Materials Database", "slab": {"atoms": 40, "thickness_A": 20.5, "surface_cell": {"a": 7.01, "b": 7.01, "gamma": 109.5}}}, "values": {"surface_energy_J_per_m2": 0.54, "ionisation_energy_eV": 4.95, "electron_affinity_eV": 4.59, "ionisation_energy_hse06_eV": 5.39, "electron_affinity_hse06_eV": 4.46, "gap_at_face_eV": 0.35, "tensile_surface_stress_averaged_over_directions_N_per_m": 0.5, "outer_atoms_move_out_from_slab_middle_A": {"Te": 0.31, "Cu": -0.78}}, "ground_state": {"method": "r²SCAN", "program": "dft", "energy_above_hull_meV_per_atom": 48, "magnetic_order": "none"}, "notes_on_the_results": {"notes": ["Relaxing moves Cu atoms by up to 1.1 Å, so the values are of a face that has rearranged, and may no longer end as it was cut.", "Another cut of this face, which the learned potential puts about as low or lower, wasn't calculated to the end or failed a check."]}, "run_times": {"this_property": ["The learned potential PET-OMat, first guess at the structure, which DFT may not use (8 atoms): 9 s on 4 vCPUs (AMD EPYC).", "The learned potential PET-OMat, screening and relaxations of candidate slabs, 4 runs (at most 128 atoms): from 42 s (1 face) to 5.1 min (13 faces) on 16 vCPUs (AMD EPYC), summing to 8.2 min.", "r²SCAN single point, 16 runs: from 18 s (8 atoms, 1,024 k-points) to 4.1 min (64 atoms, 40 k-points, cell with vacuum) on 16 vCPUs (AMD EPYC), summing to 17 min.", "r²SCAN single point, 7 runs: from 18 s (8 atoms, 150 k-points) to 85 s (24 atoms, 16 k-points, cell with vacuum) on 4 vCPUs (AMD EPYC), summing to 4.7 min.", "r²SCAN relaxation in a fixed cell, 6 runs (cell with vacuum): from 36 s (24 atoms, 16 k-points, 5 steps) to 2.9 min (64 atoms, 12 k-points, 6 steps) on 16 vCPUs (AMD EPYC), summing to 7.8 min.", "r²SCAN single point with band energies, 3 runs (cell with vacuum): from 80 s (40 atoms, 16 k-points, bands at 20 k-points) to 3.8 min (64 atoms, 12 k-points, bands at 17 k-points) on 16 vCPUs (AMD EPYC), summing to 6.5 min.", "r²SCAN single point with band energies, 2 runs (8 atoms, bands at 1 k-point): 11 s (75 k-points) and 13 s (5×5×5 k-mesh) on 4 vCPUs (AMD EPYC).", "HSE06 single point with band energies (8 atoms, 75 k-points, bands at 2 k-points): 38 s on 16 vCPUs (AMD EPYC).", "HSE06 single point (8 atoms, 75 k-points): 49 s on 16 vCPUs (AMD EPYC).", "HSE06 single point, 3 runs (cell with vacuum): from 90 s (24 atoms, 9 k-points) to 4.2 min (48 atoms, 6 k-points) on 16 vCPUs (AMD EPYC), summing to 7.3 min.", "Together these used 13 vCPU-hours.", "These runs were for 6 cuts of its faces together."]}}